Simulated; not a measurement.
{"title": "A matched pair for the selective deposition of Ru: RuCpEt(CO)₂, with aniline as the inhibitor, on Ru(0001) and on SiO₂", "precursor": "RuCpEt(CO)₂ [dicarbonyl(cyclopentadienyl)(ethyl)ruthenium]", "inhibitor": "aniline", "co-reactant": "H₂ [hydrogen]", "series": ["Selective deposition: each precursor, after aniline, on two surfaces. The first is bare Ru(0001), and the second is amorphous SiO₂ with 4.1 OH per nm²", "Selective deposition: RuCpEt(CO)₂ [dicarbonyl(cyclopentadienyl)(ethyl)ruthenium], after each inhibitor, on two surfaces. The first is bare Ru(0001), and the second is amorphous SiO₂ with 4.1 OH per nm²"], "method": "Plane-wave PAW DFT, on periodic slabs. Learned potentials quenched any glass and proposed the poses and paths, and r²SCAN+rVV10 refined the lowest, so it gives the structures, bond lengths and charges. The other functionals' energies are single points on those structures, with hybrids only where the slab has a gap. A lower pose or path may exist, and only a few sorts of first reaction were searched. On a layer those were up to three sorts at what is left of the surface, and one attack on the inhibitor.", "known_errors": "Such calculations failed our test of whether they predict a measured selectivity. A kinetic rule, which we fixed beforehand, turned their energies into a call of growth on one surface, on the other, or with no selectivity. It was right for 22 of 50 published cases (44%), where always saying “no selectivity” is right for 25. Of the 25 selective cases it got 6 and had 3 backwards, and it called 9 of the other 25 selective. Where all the functionals agreed it was right for 19 of 38. On 24 further cases it got 11, as does that same guess. This tests the slabs, the energies and that rule together, and says nothing of any one energy's accuracy. The simpler comparisons of rates that are given here weren't tested themselves, and neither they nor the methods' agreement should be read as a forecast of whether or where a film grows. Each surface is one small, ideal patch, which is taken to stay as it is. A rate is that of the most reactive site that was found, however scarce, so a face with few such sites can seem as reactive as one with many. Steps, grain boundaries, dirt, later reactions, the precursor's decomposition in the gas and the growth of nuclei are left out, so a ratio of first steps' rates isn't a film's selectivity. This method's transition states missed our check against measurements: r²SCAN+rVV10 put 18 of 19, mostly of small molecules on silicon and metals, lower against the gas than experiments do, and was off by 0.38 eV on average (76% of their mean size, or 3.7 decades in a rate at 250 °C), and rev-vdW-DF2 by 0.30 eV (59%). A second check judged r²SCAN+rVV10's mean errors by pass marks that we fixed beforehand. Its measurements are mostly of small molecules, and its desorptions mostly of weakly bound ones, near 200 K. The 55 free-energy barriers to desorption from metals were 22% off, mostly too high, which passes, but is no better than guessing one value for all (rev-vdW-DF2 was 30% off, mostly too low, and misses). Without Au and Ag r²SCAN+rVV10's error is 32%, which would miss. The 31 on bare oxides and graphite were 18% off, which passes (rev-vdW-DF2 was 29% off, and misses). The 20 prefactors of desorption were 1.5 decades off, mostly too high, which only just passes, but is no better than guessing one value for all. The 16 free-energy barriers to a first reaction on metals were 26% off, mostly too low, which misses (rev-vdW-DF2 was 26% off, mostly too low, and misses). The 14 free-energy barriers to a layer's decomposition on metals were 51% off, mostly too high, which misses, and is no better than guessing one value for all (rev-vdW-DF2 was 50% off, and misses). The worst was four times too high, in a perfect layer that left its fragments no free site, and 3 more layers gave no value. The 10 chances that a precursor reacts at a collision were 4.2 decades off, too high in 8, which misses, and is no better than guessing one value for all (rev-vdW-DF2 was 4.0 decades off, too high in 8, and misses). About half of those references are our estimates from the dose that saturates a face, whereas the calculation is for its best site. The 12 chances that H₂ or CH₄ reacts at a collision with a metal were 1.6 decades off, too high in 12, which passes (rev-vdW-DF2 was 1.0 decades off, too high in 10, and passes). The 43 full layers' densities were 27% off, which misses. On metals the outcome was right for 42 of 43 molecules that react on heating, and 18 of 27 that leave whole, which misses. Another 5 of its slowest cases hadn't ended. No rate was checked for a precursor of Mo, Ru or Hf, on a native oxide, or for any precursor on a layer. The SiO₂ slab isn't in its lowest form. The values here count from the slab as it was prepared, unless they say otherwise.", "definitions": "Energies are electronic ones, in eV, with no zero-point term. A binding energy, a top and a reaction energy count from the surface and the molecule apart, and are negative where they lie lower. A reaction's top is its highest saddle, or what stands in for one, and its products may lie higher still. Its barrier is that top above the whole molecule's bound state, as it's given. No barrier was searched between that state and the gas or a path's start, so the desorption barrier is taken as the binding's size. A reaction's values are those of the site where its path was followed, and its product may lie lower at another. A table of the fastest reaction's rates takes each method's own fastest at each temperature. But on a layer each reaction's way in from the gas was followed too, and gives the top where it's the harder step. A layer's loss counts from the intact layer, with any co-reactant apart. It's that of one of the better-held molecules, so a weaker one may go sooner, and the last ones later. A method that has no value for it is given r²SCAN+rVV10's in the fates. Those and the uptakes are a freshly dosed layer's, before any co-reactant. A star marks what is bound to the surface, and ·H a molecule or ligand that has taken up a hydrogen.", "rates": {"about": "Rates are by transition-state theory, from each named method's energies on r²SCAN+rVV10's structures, with a value for each temperature. The spread is the range of the methods' logarithms. rev-vdW-DF2 and optB88-vdW are close kin, so their agreement shows little. Gases are ideal, with their translation, rigid rotation, symmetry number and spin. Calculated vibrations are r²SCAN+rVV10's harmonic ones, of the whole molecule and of the surface's light atoms that it engages. A small imaginary one counts as real, and any under 50 cm⁻¹ is raised to that. Estimated vibrations come from a rule of ours, which turns a gas's rigid motions into soft vibrations and is fitted to calculated ones, so their prefactors are only typical ones. On 919 calculated states, most of them outside that fit, it misses the free energy's thermal part by 12% on average (about 13-fold in a rate at 280 °C), and by far more with bulky ligands, so it's shifted to match a like calculated state where there is one. For a bulky precursor that is bonded or reacting on an insulator's layer, that shift instead comes from fits of ours to how tightly its structure is held, made on about 4,000 calculated states. With each face left out in turn, they miss those states' thermal part by 5% on average (about threefold in a rate at 250 °C). They're less sure in the most crowded states, and at a top that is no saddle. On a conductor's layer the same fits are used, and are less sure, since they were made on insulators. They're corrected there by half of their mean miss on the clean face, for that precursor or else for others. Every site is taken to cover 0.2 nm², to match the calculated one, to ignore its neighbours and to trap each molecule that strikes it while it's empty. Desorption follows from that by detailed balance. “At once” marks a constant over kT/h, about 10¹³ s⁻¹, where this theory fails and no spread is given. A reaction's rate is how fast an unreacted site is converted for good, if that were its only reaction. A product can fall back until its by-product leaves, or until a further step uses it up, which is assumed to take a second. Only the time that a site spends unreacted is counted, so a rate can exceed that step's. A reaction with no barrier, whose product lies below the bound molecule, is taken straight from the gas, with no wait as that molecule, so its rate is an upper limit. A layer's group that leaves as a molecule counts as lost only once it's in the gas. An H atom that splits off an arriving molecule on a metal is assumed not to return. The rate includes the wait for a molecule, so it can't exceed the collisions, and methods that all reach that limit may still differ on the barrier. Tunnelling, other conformers and a weakly bound molecule's free gliding are left out, so the spread isn't the whole error. These are single steps on an ideal face, and not rates of growth.", "celsius": [150, 250, 350], "pressures_Pa": {"precursor": 10, "inhibitor": 100, "co-reactant": 100}}, "surfaces": {"Ru(0001)": {"is": "bare Ru(0001)", "work_function_eV": {"r²SCAN+rVV10": 5.15}}, "SiO₂": {"is": "amorphous SiO₂ with 4.1 OH per nm²", "note": "This is one patch of 1.5 nm² of one glass, whose sites differ from each other and from other patches'. It has strained small rings, and hollows about 5 Å deep.", "slab's_band_edges_from_the_vacuum_eV": {"r²SCAN+rVV10": {"highest_filled": -8.15, "lowest_empty": -1.93}, "HSE06-D3(BJ)": {"highest_filled": -9.09, "lowest_empty": -1.75}}}}, "precursor_on_the_clean_surfaces": {"Ru(0001)": {"cell": "1.01 nm², 64 atoms before the gas, 3×3 k-points and 540 eV", "whole_molecule": {"held_by": "5 bonds between its C and the face's Ru, 2 bonds between its O and the face's Ru and 3 bonds between its Ru and the face's Ru", "shortest_distances_Å": {"its C to the face's Ru": 2.04, "its O to the face's Ru": 2.13, "its Ru to the face's Ru": 2.79}, "its_most_stretched_bond": "C–O, by 9%", "bader_charge_of_the_bound_molecule_e": -0.93, "binding_energy_eV": {"r²SCAN+rVV10": -3.23, "rev-vdW-DF2": -2.72, "optB88-vdW": -2.55, "spread": "0.68 eV (21%)"}, "vibrations": "calculated", "desorption": {"log10_prefactor_per_second_at_250_C": 19.8, "log10_rate_constant_per_second": {"r²SCAN+rVV10": [-18.4, -11.1, -6.1], "rev-vdW-DF2": [-12.3, -6.1, -2.0], "optB88-vdW": [-10.3, -4.5, -0.6], "spread": [8.1, 6.6, 5.5]}}}, "fastest_reaction_by_r²SCAN+rVV10_at_250_C": {"equation": "RuCpEt(CO)₂ → C₉H₉O₂Ru* + H*, by C–H scission", "doubts": ["Some of these results are doubtful; see the notes after them."], "sort": "scission of one of its C–H bonds", "lengths_at_its_top_Å": {"C–H, parting": 1.43}, "bader_charge_of_the_gas's_atoms_at_its_end_e": -1.42, "barrier_eV": {"r²SCAN+rVV10": 0.19, "rev-vdW-DF2": 0.19, "optB88-vdW": 0.32, "spread": "0.13 eV (68%)"}, "top_eV": {"r²SCAN+rVV10": -3.04, "rev-vdW-DF2": -2.52, "optB88-vdW": -2.23, "spread": "0.81 eV (27%)"}, "reaction_energy_eV": {"r²SCAN+rVV10": -3.64, "rev-vdW-DF2": -3.07, "optB88-vdW": -2.77, "spread": "0.87 eV (24%)"}, "vibrations": "calculated and estimated", "log10_prefactor_per_second_at_250_C": 12.9, "notes_on_the_results": {"doubts": ["Another proposed path, which might be lower, came to nothing in DFT."]}}, "log10_rate_of_the_fastest_reaction_per_site_per_second": {"r²SCAN+rVV10": [4.2, 4.2, 4.1], "rev-vdW-DF2": [4.2, 4.2, 4.1], "optB88-vdW": [4.2, 4.2, 4.1], "spread": [0.0, 0.0, 0.0]}, "other_reactions": [{"equation": "RuCpEt(CO)₂ → Ru(C₅H₅)Et(CO)* + CO*", "doubts": ["Some of these results are doubtful; see the notes after them."], "r²SCAN+rVV10": {"top_eV": -3.17, "reaction_energy_eV": -3.89}, "notes_on_the_results": {"doubts": ["Its reaction energy is that of a lower form of the product, to which no way was calculated."]}}]}, "SiO₂": {"cell": "1.45 nm², 101 atoms before the gas, 1×1 k-points and 540 eV", "doubts": ["Some of these results are doubtful; see the notes after them."], "whole_molecule": {"held_by": "2 hydrogen bonds between its O and the face's H", "shortest_distances_Å": {"its O to the face's H": 1.78}, "bader_charge_of_the_bound_molecule_e": 0.03, "binding_energy_eV": {"r²SCAN+rVV10": -1.08, "rev-vdW-DF2": -0.96, "optB88-vdW": -1.32, "HSE06-D3(BJ)": -1.16, "ωB97M-V": -1.03, "spread": "0.36 eV (33%)"}, "vibrations": "calculated", "desorption": {"log10_prefactor_per_second_at_250_C": 19.2, "log10_rate_constant_per_second": {"r²SCAN+rVV10": [7.8, 10.0, 11.4], "rev-vdW-DF2": [9.1, 11.1, 12.4], "optB88-vdW": [4.9, 7.6, 9.5], "HSE06-D3(BJ)": [6.8, 9.2, 10.8], "ωB97M-V": [8.3, 10.4, 11.8], "spread": [4.2, 3.5, 2.9]}}}, "fastest_reaction_by_r²SCAN+rVV10_at_250_C": {"equation": "O–H* + RuCpEt(CO)₂ → O–Ru(C₅H₅)(CO)₂* + C₂H₆", "doubts": ["Its top is the highest structure on the lowest way through all that DFT's search calculated, and may be no true saddle.", "Some of these results are doubtful; see the notes after them."], "sort": "exchange of its Et with the face's O–H", "lengths_at_its_top_Å": {"O–H, parting": 1.42, "Ru–C, parting": 2.34, "H–C, forming": 1.39, "Ru–O, forming": 3.1}, "barrier_eV": {"r²SCAN+rVV10": 1.19, "rev-vdW-DF2": 1.11, "optB88-vdW": 1.16, "HSE06-D3(BJ)": 1.22, "ωB97M-V": 1.09, "spread": "0.13 eV (11%)"}, "top_eV": {"r²SCAN+rVV10": 0.11, "rev-vdW-DF2": 0.14, "optB88-vdW": -0.16, "HSE06-D3(BJ)": 0.06, "ωB97M-V": 0.06, "spread": "0.30 eV (273%)"}, "reaction_energy_with_the_by_product_in_the_gas_eV": {"r²SCAN+rVV10": -1.17, "rev-vdW-DF2": -1.12, "optB88-vdW": -1.42, "HSE06-D3(BJ)": -1.27, "ωB97M-V": -1.4, "spread": "0.30 eV (26%)"}, "desorption_barrier_of_the_by_product_eV": {"r²SCAN+rVV10": 0.19, "rev-vdW-DF2": 0.16, "optB88-vdW": 0.24, "HSE06-D3(BJ)": 0.19, "ωB97M-V": 0.19, "spread": "0.08 eV (42%)"}, "vibrations": "calculated", "log10_prefactor_per_second_at_250_C": 14.1, "notes_on_the_results": {"doubts": ["An approximate top stands in for its transition state, so its rate is rough."]}}, "log10_rate_of_the_fastest_reaction_per_site_per_second": {"r²SCAN+rVV10": [-2.1, -2.0, -1.8], "rev-vdW-DF2": [-2.5, -2.2, -2.0], "optB88-vdW": [1.0, 0.6, 0.4], "HSE06-D3(BJ)": [-1.5, -1.5, -1.4], "ωB97M-V": [-1.5, -1.4, -1.4], "spread": [3.5, 2.8, 2.4]}, "other_reactions": [{"equation": "O–H* + RuCpEt(CO)₂ → O–RuEt(CO)₂* + CpH", "doubts": ["Some of these results are doubtful; see the notes after them."], "r²SCAN+rVV10": {"top_eV": 0.49, "reaction_energy_with_the_by_product_in_the_gas_eV": 1.08, "the_same_with_the_product_settled_to_a_lower_form_which_the_rates_do_not_use_eV": 0.85}, "notes_on_the_results": {"doubts": ["Its rate has the by-product leave before the product takes its settled form, which has more bonds to the face. If the two go together, the reaction may last more readily than its rate says, by up to 2.1 decades in r²SCAN+rVV10 at 250 °C."]}}, {"equation": "RuCpEt(CO)₂ → Ru(C₅H₅)Et(CO)* + CO", "r²SCAN+rVV10": {"top_eV": 1.34, "reaction_energy_with_the_by_product_in_the_gas_eV": 1.46, "the_same_with_the_product_settled_to_a_lower_form_which_the_rates_do_not_use_eV": 1.31}}], "notes_on_the_results": {"doubts": ["D3's coefficients for Ru switch near these structures, by a step of about 0.08 eV for each such atom, so HSE06-D3(BJ)'s values are less sure."]}}}, "inhibitor_on_the_clean_surfaces": {"Ru(0001)": {"cell": "1.01 nm², 64 atoms before the gas, 3×3 k-points and 510 eV", "whole_molecule": {"held_by": "3 bonds between its C and the face's Ru and 1 bond between its N and the face's Ru", "shortest_distances_Å": {"its C to the face's Ru": 2.15, "its N to the face's Ru": 2.21}, "its_most_stretched_bond": "C–C, by 4%", "bader_charge_of_the_bound_molecule_e": -0.29, "binding_energy_eV": {"r²SCAN+rVV10": -3.48, "rev-vdW-DF2": -3.03, "optB88-vdW": -2.75, "spread": "0.73 eV (21%)"}, "vibrations": "calculated", "desorption": {"log10_prefactor_per_second_at_250_C": 19.0, "log10_rate_constant_per_second": {"r²SCAN+rVV10": [-22.2, -14.3, -8.9], "rev-vdW-DF2": [-16.8, -10.0, -5.3], "optB88-vdW": [-13.5, -7.2, -3.0], "spread": [8.7, 7.1, 5.9]}}}, "fastest_reaction_by_r²SCAN+rVV10_at_250_C": {"equation": "aniline → NHPh* + H*, by N–H scission", "doubts": ["Some of these results are doubtful; see the notes after them."], "sort": "scission of its N–H bond", "lengths_at_its_top_Å": {"N–H, parting": 1.45}, "bader_charge_of_the_gas's_atoms_at_its_end_e": -1.01, "barrier_eV": {"r²SCAN+rVV10": 0.95, "rev-vdW-DF2": 0.91, "optB88-vdW": 0.94, "spread": "0.04 eV (4%)"}, "reaction_energy_eV": {"r²SCAN+rVV10": -3.47, "rev-vdW-DF2": -3.03, "optB88-vdW": -2.73, "spread": "0.74 eV (21%)"}, "vibrations": "calculated and estimated", "log10_prefactor_per_second_at_250_C": 13.3, "notes_on_the_results": {"doubts": ["By r²SCAN+rVV10 at 250 °C its H could return within a second, so its rate holds only if that H is carried off.", "Its reaction energy is that of a lower form of the product, to which no way was calculated."]}}, "log10_rate_of_the_fastest_reaction_per_site_per_second": {"r²SCAN+rVV10": [4.1, 5.3, 5.3], "rev-vdW-DF2": [4.6, 5.3, 5.3], "optB88-vdW": [4.2, 5.3, 5.3], "spread": [0.5, 0.0, 0.0]}, "other_reactions": [{"equation": "aniline → C₆H₆N* + H*, by C–H scission", "r²SCAN+rVV10": {"reaction_energy_eV": -3.14}}]}, "SiO₂": {"cell": "1.45 nm², 101 atoms before the gas, 1×1 k-points and 540 eV", "whole_molecule": {"held_by": "1 hydrogen bond between its N and the face's H", "shortest_distances_Å": {"its N to the face's H": 1.73}, "bader_charge_of_the_bound_molecule_e": 0.11, "binding_energy_eV": {"r²SCAN+rVV10": -1.13, "rev-vdW-DF2": -1.03, "optB88-vdW": -1.3, "HSE06-D3(BJ)": -1.16, "ωB97M-V": -1.17, "spread": "0.27 eV (24%)"}, "vibrations": "calculated", "desorption": {"log10_prefactor_per_second_at_250_C": 17.4, "log10_rate_constant_per_second": {"r²SCAN+rVV10": [5.1, 7.5, 9.0], "rev-vdW-DF2": [6.3, 8.5, 9.9], "optB88-vdW": [3.1, 5.8, 7.7], "HSE06-D3(BJ)": [4.7, 7.2, 8.8], "ωB97M-V": [4.7, 7.1, 8.7], "spread": [3.2, 2.7, 2.2]}}}, "fastest_reaction_by_r²SCAN+rVV10_at_250_C": {"equation": "OH* + aniline → NHPh* + H₂O", "doubts": ["Some of these results are doubtful; see the notes after them."], "sort": "condensation of its N–H with the face's O–H group", "lengths_at_its_top_Å": {"N–H, parting": 1.34, "O–H, parting": 1.34, "Si–N, forming": 1.85, "H–O, forming": 1.18}, "barrier_eV": {"r²SCAN+rVV10": 1.66, "rev-vdW-DF2": 1.54, "optB88-vdW": 1.68, "HSE06-D3(BJ)": 1.67, "ωB97M-V": 1.8, "spread": "0.26 eV (16%)"}, "desorption_barrier_of_the_by_product_eV": {"r²SCAN+rVV10": 0.5, "rev-vdW-DF2": 0.38, "optB88-vdW": 0.46, "HSE06-D3(BJ)": 0.39, "ωB97M-V": 0.47, "spread": "0.12 eV (24%)"}, "vibrations": "calculated", "log10_prefactor_per_second_at_250_C": 11.8, "notes_on_the_results": {"doubts": ["An approximate top stands in for its transition state, so its rate is rough.", "Its top is a saddle that a separate search of ours found, and wasn't converged again here."]}}, "log10_rate_of_the_fastest_reaction_per_site_per_second": {"r²SCAN+rVV10": [-6.4, -4.9, -4.1], "rev-vdW-DF2": [-5.8, -4.7, -4.0], "optB88-vdW": [-6.5, -3.6, -3.0], "HSE06-D3(BJ)": [-6.5, -4.7, -4.0], "ωB97M-V": [-8.1, -5.9, -5.0], "spread": [2.3, 2.3, 2.0]}, "other_reactions": [{"equation": "aniline → NHPh* + H*, by N–H scission, opening one of the face's Si–O bonds", "r²SCAN+rVV10": {"reaction_energy_eV": -0.46}, "notes_on_the_results": {"doubts": ["At 250 °C its product mostly falls back."]}}]}}, "inhibitor_layers": {"Ru(0001)": {"form": "a layer of C₆H₆N from aniline, held by N–Ru and C–Ru bonds (aniline → C₆H₆N* + ½ H₂)", "molecules_in_the_cell": 3, "molecules_per_nm2": 1.9, "height_Å": 2.6, "bonds_to_the_face": {"N–Ru": {"for_each_molecule": 1.0, "mean_Å": 2.14}, "C–Ru": {"for_each_molecule": 4.7, "mean_Å": 2.28}}, "share_of_the_face_hidden_from_above": 0.74, "widest_opening_from_above_Å": 3.6, "widest_opening_with_one_missing_Å": 6.8, "energy_of_adding_the_first_eV": {"r²SCAN+rVV10": -2.85, "rev-vdW-DF2": -2.47, "optB88-vdW": -2.26, "spread": "0.59 eV (21%)"}, "loss_by_H₂": {"equation": "C₆H₆N* + H₂ → aniline + H*", "doubts": ["Some of these results are doubtful; see the notes after them."], "top_eV": {"rev-vdW-DF2": -0.07, "optB88-vdW": 0.04}, "note": "In r²SCAN+rVV10 its top is crossed far faster than this, and the rate is set by the escape of what leaves.", "reaction_energy_with_the_by_product_adsorbed_eV": {"rev-vdW-DF2": -0.86, "optB88-vdW": -0.77}, "reaction_energy_with_the_by_product_in_the_gas_eV": {"r²SCAN+rVV10": 1.84, "rev-vdW-DF2": 1.58, "optB88-vdW": 1.45, "spread": "0.39 eV (21%)"}, "vibrations": "calculated", "log10_rate_per_molecule_per_second": {"r²SCAN+rVV10": [-14.5, -9.3, -6.3], "rev-vdW-DF2": [-10.7, -6.8, -4.2], "optB88-vdW": [-9.2, -5.6, -3.2], "spread": [5.3, 3.7, 3.1]}, "notes_on_the_results": {"doubts": ["The layer is crowded, in that its weakest molecule gains 0.5 eV less than a lone one in r²SCAN+rVV10. Any one molecule's loss can relieve that, so a fast loss may only thin the layer."]}}}, "SiO₂": {"form": "a layer of C₆H₆N from aniline, held by N–Si bonds, in place of some of the face's OH (aniline + OH* → C₆H₆N* + H₂O)", "molecules_in_the_cell": 5, "molecules_per_nm2": 3.4, "height_Å": 3.9, "bonds_to_the_face": {"N–Si": {"mean_Å": 1.7}}, "hydrogen_bonds": {"the face's O–H to its N": {"for_each_molecule": 0.2, "mean_Å": 1.78}, "its N–H to the face's O": {"for_each_molecule": 0.2, "mean_Å": 2.17}}, "share_of_the_face_hidden_from_above": 0.81, "widest_opening_from_above_Å": 3.2, "widest_opening_with_one_missing_Å": 4.3, "energy_of_adding_the_first_eV": {"r²SCAN+rVV10": 0.11, "rev-vdW-DF2": 0.12, "optB88-vdW": -0.07, "HSE06-D3(BJ)": -0.05, "ωB97M-V": 0.0, "spread": "0.19 eV (173%)"}, "notes_on_the_results": {"doubts": ["By r²SCAN+rVV10 this form wouldn't be taken up in 100 s at 100 Pa and then stay for a second, between 100 and 300 °C, so the layer may not form.", "At 200 °C, with the inhibitor at 100 Pa and what it gives off at 0.1 Pa, this layer's free energy is about 0.4 eV a cell above that of a layer of 1 molecule, by r²SCAN+rVV10 and a lone molecule's thermal terms. So it would fill only with more of the inhibitor, or less of that gas."]}}}, "precursor_on_a_full_layer": {"Ru(0001)": {"cell": "1.57 nm², with 139 atoms in the slab and its layer, 2×2 k-points and a cutoff of 540 eV", "whole_molecule": {"held_by": "bonding of its C to the face's Ru, bonding of its O to the face's Ru, bonding of its Ru to the face's Ru and hydrogen bonding of its O to an inhibitor's H", "shortest_distances_Å": {"its O to the face's Ru": 2.24, "its C to the face's Ru": 1.91}, "height_of_its_Ru_above_the_undisturbed_layer's_highest_heavy_atom_Å": 0.6, "bader_charge_of_the_bound_molecule_e": -0.98, "binding_energy_eV": {"r²SCAN+rVV10": -1.94, "rev-vdW-DF2": -1.49, "optB88-vdW": -1.44, "spread": "0.50 eV (26%)"}, "vibrations": "estimated", "desorption": {"log10_prefactor_per_second_at_250_C": 20.7, "log10_rate_constant_per_second": {"r²SCAN+rVV10": [-1.6, 2.7, 5.6], "rev-vdW-DF2": [3.8, 7.0, 9.2], "optB88-vdW": [4.3, 7.5, 9.6], "spread": [5.9, 4.8, 4.0]}}}, "fastest_reaction_by_r²SCAN+rVV10_at_250_C": {"equation": "RuCpEt(CO)₂ → C₉H₉O₂Ru* + H*, by C–H scission", "doubts": ["Some of these results are doubtful; see the notes after them."], "sort": "scission of one of its C–H bonds", "lengths_at_its_top_Å": {"C–H, parting": 1.48}, "barrier_eV": {"r²SCAN+rVV10": 0.5, "rev-vdW-DF2": 0.47, "optB88-vdW": 0.59, "spread": "0.12 eV (24%)"}, "top_eV": {"r²SCAN+rVV10": -1.44, "rev-vdW-DF2": -1.02, "optB88-vdW": -0.85, "spread": "0.59 eV (41%)"}, "reaction_energy_eV": {"r²SCAN+rVV10": -2.02, "rev-vdW-DF2": -1.55, "optB88-vdW": -1.4, "spread": "0.62 eV (31%)"}, "vibrations": "estimated", "log10_prefactor_per_second_at_250_C": 12.7, "notes_on_the_results": {"doubts": ["By r²SCAN+rVV10 at 250 °C its H could return within a second, so its rate holds only if that H is carried off.", "Its saddle wasn't followed down to the reactants and the products.", "Its own way in had a hump, which isn't counted, since in the learned potential another pose gets to the face more easily. No path between the two was searched."]}}, "log10_rate_of_the_fastest_reaction_per_site_per_second": {"r²SCAN+rVV10": [4.2, 4.2, 4.1], "rev-vdW-DF2": [4.2, 4.2, 4.1], "optB88-vdW": [4.2, 4.1, 3.4], "spread": [0.0, 0.1, 0.7]}, "other_reactions": [{"equation": "RuCpEt(CO)₂ → Ru(C₅H₅)Et(CO)* + CO*", "doubts": ["Some of these results are doubtful; see the notes after them."], "r²SCAN+rVV10": {"top_eV": -1.9, "reaction_energy_eV": -2.18}, "notes_on_the_results": {"doubts": ["At 250 °C its product mostly falls back.", "The search moved inhibitors by up to 2.6 Å across the face, and the energies include that. No barrier to those moves was calculated, so the layer may block more than this shows."]}}, {"equation": "[C₆H₆N]* + RuCpEt(CO)₂ → [C₆H₆N]Ru(C₅H₅)Et(CO)* + CO, where the inhibitor's group is in square brackets", "r²SCAN+rVV10": {"top_eV": 0.63, "reaction_energy_with_the_by_product_in_the_gas_eV": 0.76}}]}, "SiO₂": "It wasn't calculated, since this layer isn't shown to stay at any of these temperatures, by any of the methods."}, "precursor_on_a_layer_with_one_molecule_missing": {"Ru(0001)": {"cell": "1.57 nm², with 126 atoms in the slab and its layer, 2×2 k-points and a cutoff of 540 eV", "not_searched": ["No further reaction was searched, since in the learned potential the precursor reacts freely with the face itself."], "whole_molecule": {"held_by": "bonding of its C to the face's Ru, bonding of its Ru to the face's Ru and bonding of its O to the face's Ru", "shortest_distances_Å": {"its C to the face's Ru": 1.92}, "height_of_its_Ru_above_the_undisturbed_layer's_highest_heavy_atom_Å": 0.3, "bader_charge_of_the_bound_molecule_e": -1.03, "binding_energy_eV": {"r²SCAN+rVV10": -3.2, "rev-vdW-DF2": -2.71, "optB88-vdW": -2.66, "spread": "0.54 eV (17%)"}, "vibrations": "estimated", "desorption": {"log10_prefactor_per_second_at_250_C": 19.7, "log10_rate_constant_per_second": {"r²SCAN+rVV10": [-17.7, -10.5, -5.7], "rev-vdW-DF2": [-11.9, -5.8, -1.8], "optB88-vdW": [-11.3, -5.4, -1.4], "spread": [6.4, 5.1, 4.3]}}}, "fastest_reaction_by_r²SCAN+rVV10_at_250_C": {"equation": "RuCpEt(CO)₂ → its products* (Ru–C parted)", "doubts": ["Some of these results are doubtful; see the notes after them."], "sort": "the reaction of a pose as DFT relaxed it", "reaction_energy_eV": {"r²SCAN+rVV10": -3.56, "rev-vdW-DF2": -3.12, "optB88-vdW": -3.08, "spread": "0.48 eV (13%)"}, "vibrations": "estimated", "notes_on_the_results": {"doubts": ["No barrier was found on the path to its product, so its rate is an upper limit.", "That nothing hinders its way from the gas is the learned potential's finding alone."]}}, "log10_rate_of_the_fastest_reaction_per_site_per_second": {"r²SCAN+rVV10": [4.2, 4.2, 4.1], "rev-vdW-DF2": [4.2, 4.2, 4.1], "optB88-vdW": [4.2, 4.2, 4.1], "spread": [0.0, 0.0, 0.0]}, "other_reactions": [{"equation": "RuCpEt(CO)₂ → Ru(C₅H₅)Et(CO)* + CO*", "r²SCAN+rVV10": {"top_eV": -3.02, "reaction_energy_eV": -3.57}}]}, "SiO₂": "It wasn't calculated, since this layer isn't shown to stay at any of these temperatures, by any of the methods."}, "comparison": {"about": "These are calculated steps on ideal slabs, and no forecast of whether or where a film grows, even where the methods agree. A rule that we built on such steps called 22 of 50 published cases of selective deposition rightly (44%), where always saying “no selectivity” gets 25. What follows comes from the same states as the rates above. The precursor's uptake is how often an empty site gains it for at least a second. Where the bound molecule stays that long, every collision is assumed to count, less any that a calculated saddle before that state turns back. Otherwise it's the collisions times the chance of its likeliest reaction that leaves its central atom there. It has a range where a product can fall back or carry that atom off, or where the whole molecule, if it ignored its neighbours, would fill most sites but leaves within a second, as the further step that uses that state up takes a second or no time. Where r²SCAN+rVV10 has a by-product leave within that second, its calculated exit is the further step, and gives no range. By our own criterion the inhibitor stays where a lone molecule takes the layer's form within 100 s at 100 Pa, and then can't return to the gas within a second. A form that loses an H to a metal, or an acidic one to a bare metallic nitride's N or a metal's adsorbed O (whose hop to the metal is assumed), stays instead unless it's over 0.2 eV uphill in free energy, with that H adsorbed or gone as H₂ at 0.1 Pa, and always where we lack the H's energy. The layer is then taken to be complete, unless heat removes one of its molecules, or takes one over the top of a scission on a metal (other than a β hydrogen's), within a second, which may only thin it, and the precursor then has no rate. Nor has it where a form that wouldn't last crosses such a top, or loses one of two fragments other than H, sooner than it returns to the gas. Otherwise, where no form stays the surface is taken to be clean, though a few molecules may still break there, and where only another form does, whose layer wasn't calculated, the precursor has no rate. A layer is full by our own cut-off on what a further molecule gains, and a missing molecule's site is as it was before the inhibitor came. Further bonds, cross-links and reactions of a molecule's leftover ligands are left out, and only a few sorts of loss were searched. A form that has given off a by-product is assumed not to return, though on a hydroxylated oxide it might, by taking a neighbouring OH's proton.", "the_inhibitor's_fate": {"Ru(0001)": {"note": "These leave out its decomposition, which has no calculated rate.", "r²SCAN+rVV10": ["stays unless it decomposes", "stays unless it decomposes", "stays unless it decomposes"], "rev-vdW-DF2": ["stays unless it decomposes", "stays unless it decomposes", "stays unless it decomposes"], "optB88-vdW": ["stays unless it decomposes", "stays unless it decomposes", "stays unless it decomposes"]}, "SiO₂": {"r²SCAN+rVV10": ["reacts too slowly to stay", "reacts too slowly to stay", "reacts too slowly to stay"], "rev-vdW-DF2": ["reacts too slowly to stay", "reacts too slowly to stay", "reacts too slowly to stay"], "optB88-vdW": ["reacts too slowly to stay", "reacts too slowly to stay", "reacts too slowly to stay"], "HSE06-D3(BJ)": ["reacts too slowly to stay", "reacts too slowly to stay", "reacts too slowly to stay"], "ωB97M-V": ["reacts too slowly to stay", "reacts too slowly to stay", "reacts too slowly to stay"]}}, "log10_of_the_precursor's_uptake_on_Ru(0001)_over_that_on_SiO₂": {"without the inhibitor": {"r²SCAN+rVV10": [6.3, 6.1, 5.9], "rev-vdW-DF2": [6.7, 6.4, 6.2], "optB88-vdW": [3.1, 3.5, 3.8], "spread": [3.6, 2.9, 2.4]}}, "at_250_C": {"the inhibitor": "By r²SCAN+rVV10, on Ru(0001) the inhibitor stays unless it decomposes, and on SiO₂ it reacts too slowly to stay. On Ru(0001) one more molecule would still lower the free energy, by about 0.2 eV, so a real layer may be denser, and may block better. On Ru(0001) no rate is given for the layer's loss by heat. On SiO₂ the inhibitor would react in about 10^4.9 s, so a longer dose or a slightly lower barrier would leave some of it. On SiO₂ the inhibitor's own barrier is rough, as its top is no saddle. The film's own surface is like Ru(0001), so in this model further doses of the inhibitor would fare on the film as they do there.", "without the inhibitor": "By r²SCAN+rVV10, on Ru(0001) the precursor binds by 3.2 eV and stays, and is assumed to be taken up at every collision, which is an upper limit, as any barrier on its way in is left out. On SiO₂ the precursor is taken up by reacting (O–H* + RuCpEt(CO)₂ → O–Ru(C₅H₅)(CO)₂* + C₂H₆), at very roughly 10^-2 s⁻¹. On SiO₂ the top is approximate, so the rate is rough. Its calculated uptake is at least tenfold faster on Ru(0001) by all 3 methods. It's over 1 s⁻¹ on both by optB88-vdW."}}, "run_times": {"about": "Measured hours of all the calculations that this pair draws on, most of which other records share. A card is a GPU.", "programs": ["dft", "dft", "PET-MAD-S 1.6.0", "dft-python", "simple-dftd3 1.7"], "r²SCAN+rVV10": {"core_hours": 1519.12}, "rev-vdW-DF2": {"core_hours": 191.3}, "optB88-vdW": {"core_hours": 182.92}, "HSE06-D3(BJ)": {"core_hours": 2.78, "card_hours": 0.16}, "ωB97M-V": {"core_hours": 7.18, "card_hours": 0.34}, "searches, and other runs": {"core_hours": 475.1, "card_hours": 0.34}}}